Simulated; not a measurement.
{"formula": "Cu4GeS4", "space_group": "P2_1/c", "property": "relaxed structure and formation energy", "method": {"name": "r²SCAN", "program": "dft", "known_error": "On compounds other than oxides and halides in our tests, it missed measured formation enthalpies by 0.06 eV per atom and volumes by 1.6% on average. Its competing phases and elements may have used any of our builds. Put on one zero, their energies agreed within 0.13 meV per atom in nine of ten, but about one magnetic run in fifty ended in another state."}, "notes": ["A learned potential took the relaxation's first steps, and DFT finished it. No distortion of lower symmetry was looked for, except any that an order of spins or orbitals brings, so the crystal may be unstable against one.", "The hull is built from a list of measured and predicted phases of these elements, in the same method. Most of those were relaxed by a learned potential and then loosely by DFT, which in a few left the potential's cell as it was.", "In our tests the cohesive energies of 22 transition metals missed by 0.4 eV per atom on average, and a compound carries its elements' errors in proportion.", "A label such as Cu1 counts that element's sites, in the structure's order.", "The formation energy is relative to fcc Cu, diamond Ge and orthorhombic S₈.", "Our list of phases has no other structure of this formula, so none was compared.", "r²SCAN puts Cu's and Ag's filled d levels too high, so such a compound's gap is typically 0.6 to 1.1 eV too narrow, and can close."], "caution": "Some of these results are doubtful; see the notes after them.", "values": {"formation_energy_eV_per_atom": -0.326, "energy_above_hull_meV_per_atom": 55, "cohesive_energy_eV_per_atom": 3.8, "band_gap_eV": 0.55, "gap_is_direct": true, "least_direct_gap_eV": 0.55, "density_g_per_cm3": 4.83, "volume_Å3_per_atom": 17.37, "magnetic_order": "none", "dimensions_of_bonding": 3, "is_polar": false, "nearest_neighbours_Å": {"Cu–S": 2.21, "Ge–S": 2.24}, "neighbours": {"Cu1 and Cu5": "4 S at 2.25 to 2.36 Å [CuS₄ tetrahedron, angles 104 to 120°]", "Cu2 and Cu4": "4 S (3 at 2.23 to 2.33 and 1 at 3.01 to 3.07 Å) and 1 Cu at 2.50 to 2.60 Å [CuS₄, with angles of 86 to 124°; more S from 3.38 Å]", "Cu3": "4 S at 2.25 to 2.36 Å and 1 Cu at 2.60 Å [CuS₄ tetrahedron, angles 105 to 115°]", "Cu6 and Cu7": "3 S at 2.21 to 2.38 Å and 3 Cu at 2.50 to 2.69 Å", "Cu8": "3 S (2 at 2.23 and 1 at 2.26 Å) and 2 Cu at 2.63 and 2.67 Å [CuS₃ trigonal plane]", "Ge1 and Ge2": "4 S at 2.24 to 2.30 Å [GeS₄ tetrahedron, angles 104 to 115°]", "S1": "1 Ge at 2.25 Å and 4 Cu (1 at 2.26, 2 at 2.30 and 1 at 3.07 Å)", "S2, S6 and S7": "4 Cu at 2.23 to 2.38 Å and 1 Ge at 2.28 to 2.30 Å", "S3, S5 and S8": "3 Cu at 2.21 to 2.36 Å and 1 Ge at 2.24 to 2.26 Å", "S4": "4 Cu (3 at 2.23 to 2.26 and 1 at 3.01 Å) and 1 Ge at 2.29 Å"}, "shortest_distances_of_other_pairs_Å": {"Cu–Ge": 3.28}, "lowest_mixture_of_other_formulas": [{"formula": "Cu3GeS4", "space_group": "I-42m", "share_of_atoms": 0.889, "formation_energy_eV_per_atom": -0.429, "structure_is_from": "Alexandria"}, {"formula": "Cu", "share_of_atoms": 0.111}], "energy_above_that_mixture_meV_per_atom": 55}, "measured": ["Measured: density 4.789 g/cm³ (single crystal, calculated from X-ray cell).", "Measured: density 4.789 g/cm³ (monoclinic, single crystal, from X-ray cell)."], "structure": {"cell": {"a": 9.756, "b": 13.091, "c": 9.962, "beta": 100.54}, "sites": [["Cu", "4e", 0.0667, 0.1591, 0.0687], ["Cu", "4e", 0.1668, 0.1371, 0.4253], ["Cu", "4e", 0.1817, 0.6564, 0.1787], ["Cu", "4e", 0.2347, 0.5889, 0.4955], ["Cu", "4e", 0.3011, 0.1581, 0.8187], ["Cu", "4e", 0.3402, 0.6825, 0.7208], ["Cu", "4e", 0.3867, 0.0469, 0.5295], ["Cu", "4e", 0.417, 0.6859, 0.9877], ["Ge", "4e", 0.0514, 0.5871, 0.8081], ["Ge", "4e", 0.4389, 0.0873, 0.1828], ["S", "4e", 0.0036, 0.0772, 0.2524], ["S", "4e", 0.1061, 0.6743, 0.6258], ["S", "4e", 0.127, 0.1751, 0.6334], ["S", "4e", 0.2339, 0.5844, 0.9891], ["S", "4e", 0.2576, 0.0825, 0.0093], ["S", "4e", 0.3688, 0.6701, 0.3626], ["S", "4e", 0.3813, 0.1746, 0.3652], ["S", "4e", 0.4868, 0.0711, 0.7474]], "relaxed_in": "r²SCAN", "before_relaxation": {"source": "a calculated one from the Materials Project", "space_group": "P2_1/c", "cell": {"a": 9.823, "b": 13.205, "c": 10.041, "beta": 100.66}, "sites": [["Cu", "4e", 0.0716, 0.1613, 0.0702], ["Cu", "4e", 0.1631, 0.1355, 0.4249], ["Cu", "4e", 0.1783, 0.656, 0.1756], ["Cu", "4e", 0.2304, 0.5884, 0.4907], ["Cu", "4e", 0.3042, 0.1559, 0.8189], ["Cu", "4e", 0.3389, 0.6835, 0.7183], ["Cu", "4e", 0.3862, 0.0474, 0.5289], ["Cu", "4e", 0.4182, 0.6868, 0.9876], ["Ge", "4e", 0.0521, 0.5874, 0.8068], ["Ge", "4e", 0.4391, 0.0871, 0.1838], ["S", "4e", 0.0028, 0.0775, 0.2497], ["S", "4e", 0.1052, 0.6751, 0.623], ["S", "4e", 0.1287, 0.174, 0.634], ["S", "4e", 0.2356, 0.5845, 0.9891], ["S", "4e", 0.2574, 0.0818, 0.0082], ["S", "4e", 0.3673, 0.6703, 0.3612], ["S", "4e", 0.3792, 0.1754, 0.3654], ["S", "4e", 0.488, 0.0723, 0.7461]]}}, "notes_on_the_results": {"notes": ["With a gap as narrow as this crystal's, r²SCAN can put the wrong valley lowest, as it does in Ge.", "Through its 3 to 4 S, each Cu shares edges with 0 to 2 Cu and 0 to 1 Ge, and corners with 6 to 9 Cu (Cu–S–Cu 69 to 157°) and 2 to 4 Ge. Through its 4 S, Ge1 shares an edge with 1 Cu, and corners with 13 Cu. Through its 4 S, Ge2 shares corners with 14 Cu.", "The relaxed crystal is itself among the listed phases, one from the Materials Project, and the Materials Project or the COD lists a sample in its space group.", "No moments survive from a start with parallel spins.", "The band gap is direct, at Γ."]}, "run_times": {"relaxation_and_ground_state": ["The learned potential PET-MAD, first guess at the structure, which DFT may not use (72 atoms): 14 s on 4 vCPUs (AMD EPYC).", "r²SCAN single point (72 atoms, 8 k-points, spin-polarised): 67 s on 16 vCPUs (Intel Xeon).", "r²SCAN single point (72 atoms, 32 k-points): 3.4 min on 4 vCPUs (Intel Xeon Platinum 8488C).", "r²SCAN single point (72 atoms, 36 k-points): 4 s on one H100 GPU.", "r²SCAN relaxation (72 atoms, 16 k-points, 6 steps): 1.8 min on 16 vCPUs (Intel Xeon).", "r²SCAN single point with band energies (72 atoms, 20 k-points, bands at 58 k-points): 6 s on one H100 GPU.", "r²SCAN single point with band energies (72 atoms, 20 k-points, bands at 5 k-points): 2.0 min on 4 vCPUs (Intel Xeon 6975P-C).", "Together these used 69 vCPU-minutes and 10 s of an H100."]}}